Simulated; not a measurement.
{"formula": "SbB3O6", "space_group": "C2", "property": "infrared spectrum", "method": {"name": "r²SCAN, from the harmonic vibrations at Γ and the Born charges", "program": "dft", "known_error": "In our tests of r²SCAN on 200 measured infrared and Raman lines of 41 crystals, half of the frequencies were within 1.6% and nine in ten within 7%, soft ones worst, but no intensity was compared with a measurement."}, "notes": ["By symmetry, the optical modes are 13A + 14B, seen in both Raman and infrared spectra.", "Only a few kinds of bond are examined in naming a mode's motion, so it may also stretch others.", "The lines are at their harmonic, transverse frequencies. Stability away from Γ wasn't calculated. Intensities are areas, averaged over directions and for a mole of the formula as it's written. A relative one has the largest as 100. Brackets give the direction of the field that is absorbed. Only the main shares of the kinetic energy are given.", "The values leave out spin–orbit coupling.", "The remaining notes are on the crystal's structure and ground state.", "The gap in r²SCAN is typically 20 to 30% too narrow, by our tests."], "values": {"infrared_active_lines": 27, "strongest_line_cm-1": 1389, "its_intensity_km_per_mol": 2718, "total_intensity_km_per_mol": 10794, "highest_polar_longitudinal_frequency_cm-1": 1530, "lines": [{"frequency_cm-1": 135, "symmetry": "B (⊥ b)", "relative_intensity": 9, "raman_active": true, "kinetic_energy": "O 65%, Sb 25%"}, {"frequency_cm-1": 140, "symmetry": "B (⊥ b)", "relative_intensity": 9, "raman_active": true, "kinetic_energy": "O 60%, Sb 31%"}, {"frequency_cm-1": 189, "symmetry": "A (∥ b)", "relative_intensity": 0, "raman_active": true, "kinetic_energy": "O 81%"}, {"frequency_cm-1": 191, "symmetry": "B (⊥ b)", "relative_intensity": 3, "raman_active": true, "kinetic_energy": "O 54%, Sb 36%"}, {"frequency_cm-1": 218, "symmetry": "B (⊥ b)", "relative_intensity": 0, "raman_active": true, "kinetic_energy": "O 99%"}, {"frequency_cm-1": 247, "symmetry": "A (∥ b)", "relative_intensity": 2, "raman_active": true, "kinetic_energy": "O 60%, Sb 30%"}, {"frequency_cm-1": 274, "symmetry": "A (∥ b)", "relative_intensity": 0, "raman_active": true, "kinetic_energy": "O 86%"}, {"frequency_cm-1": 320, "symmetry": "B (⊥ b)", "relative_intensity": 0, "raman_active": true, "kinetic_energy": "O 83%, B 15%"}, {"frequency_cm-1": 383, "symmetry": "A (∥ b)", "relative_intensity": 0, "raman_active": true, "kinetic_energy": "O 90%"}, {"frequency_cm-1": 401, "symmetry": "A (∥ b)", "relative_intensity": 1, "raman_active": true, "kinetic_energy": "O 83%"}, {"frequency_cm-1": 458, "symmetry": "B (⊥ b)", "relative_intensity": 13, "raman_active": true, "kinetic_energy": "O 86%"}, {"frequency_cm-1": 585, "symmetry": "A (∥ b)", "relative_intensity": 8, "raman_active": true, "kinetic_energy": "O 86%"}, {"frequency_cm-1": 639, "symmetry": "B (⊥ b)", "relative_intensity": 2, "raman_active": true, "kinetic_energy": "B 75%, O 25%"}, {"frequency_cm-1": 640, "symmetry": "A (∥ b)", "relative_intensity": 3, "raman_active": true, "kinetic_energy": "B 76%, O 24%"}, {"frequency_cm-1": 667, "symmetry": "B (⊥ b)", "relative_intensity": 12, "raman_active": true, "kinetic_energy": "O 83%, B 17%"}, {"frequency_cm-1": 680, "symmetry": "A (∥ b)", "relative_intensity": 0, "raman_active": true, "kinetic_energy": "O 80%, B 19%"}, {"frequency_cm-1": 712, "symmetry": "B (⊥ b)", "relative_intensity": 24, "raman_active": true, "kinetic_energy": "O 57%, B 43%"}, {"frequency_cm-1": 729, "symmetry": "A (∥ b)", "relative_intensity": 13, "raman_active": true, "kinetic_energy": "O 76%, B 24%"}, {"frequency_cm-1": 814, "symmetry": "B (⊥ b)", "relative_intensity": 42, "raman_active": true, "kinetic_energy": "B 55%, O 44%", "motion": "stretches B–O"}, {"frequency_cm-1": 940, "symmetry": "A (∥ b)", "relative_intensity": 23, "raman_active": true, "kinetic_energy": "B 53%, O 47%", "motion": "stretches B–O"}, {"frequency_cm-1": 948, "symmetry": "B (⊥ b)", "relative_intensity": 14, "raman_active": true, "kinetic_energy": "O 64%, B 36%", "motion": "stretches B–O"}, {"frequency_cm-1": 1075, "symmetry": "A (∥ b)", "relative_intensity": 4, "raman_active": true, "kinetic_energy": "O 86%", "motion": "stretches B–O"}, {"frequency_cm-1": 1107, "symmetry": "B (⊥ b)", "relative_intensity": 15, "raman_active": true, "kinetic_energy": "B 58%, O 42%", "motion": "stretches B–O"}, {"frequency_cm-1": 1215, "symmetry": "B (⊥ b)", "relative_intensity": 56, "raman_active": true, "kinetic_energy": "B 67%, O 33%", "motion": "stretches B–O"}, {"frequency_cm-1": 1225, "symmetry": "A (∥ b)", "relative_intensity": 39, "raman_active": true, "kinetic_energy": "B 70%, O 30%", "motion": "stretches B–O"}, {"frequency_cm-1": 1389, "symmetry": "B (⊥ b)", "relative_intensity": 100, "raman_active": true, "kinetic_energy": "B 72%, O 28%", "motion": "stretches B–O"}, {"frequency_cm-1": 1480, "symmetry": "A (∥ b)", "relative_intensity": 4, "raman_active": true, "kinetic_energy": "B 68%, O 32%", "motion": "stretches B–O"}]}, "structure": {"cell": {"a": 7.122, "b": 5.016, "c": 6.421, "beta": 105.62}, "sites": [["Sb", "2a", 0, 0, 0], ["B", "2b", 0, 0.7339, 0.5], ["B", "4c", 0.2454, 0.5781, 0.302], ["O", "4c", 0.0932, 0.9133, 0.6876], ["O", "4c", 0.1481, 0.5671, 0.4536], ["O", "4c", 0.1984, 0.7259, 0.1166]], "relaxed_in": "r²SCAN", "starting_structure": "a calculated one, made by putting other elements into a structure from the Materials Project or the Crystallography Open Database and relaxing it with the learned potential PET-OMat"}, "ground_state": {"method": "r²SCAN", "program": "dft", "energy_above_hull_meV_per_atom": 0, "magnetic_order": "none"}, "notes_on_the_results": {"notes": ["The Born charges, as means over directions and each element's atoms, are 3.93 for Sb, 2.47 for B and −1.89 for O. A line's dipole needn't follow from the mean Born charges, since their principal values run from 3.32 to 5.07 for Sb, from 1.01 to 3.19 for B and from −3.28 to −0.72 for O."]}, "run_times": {"this_property": ["r²SCAN DFPT Γ-point phonons, permittivity and Born charges with their ground state (10 atoms, 96 k-points, further k-points of its own for the field's response): 33 s on 4 vCPUs (AMD EPYC 9R45)."]}}